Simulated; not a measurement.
{"formula": "ZrSi2", "space_group": "Cmcm", "property": "vacancy", "of": {"defect": "Zr vacancy", "charge": 0}, "method": {"name": "r²SCAN supercell, relaxed in a fixed cell", "program": "dft", "known_error": "In 25 pure metals the vacancy's energy was 0.3 eV from the measured one on average and up to 1.1 eV off; no alloy or metallic compound was checked, and of magnetic compounds only two oxides, whose O vacancies were 0.3 and 0.9 eV too high."}, "notes": ["It is in a supercell of 54 atoms that repeats every 9.3 Å.", "In the compound the chemical potential of Zr is at most its element's, and wherever it is lower, the vacancy costs less by as much."], "values": {"formation_energy_with_its_atom_put_in_its_element_eV": 3.75, "the_same_with_no_atom_moved_eV": 4.25, "element_as": "ω-Zr (space group P6/mmm, lower in r²SCAN than its usual form)", "change_of_net_moment_muB": 0.0}, "structure": {"cell": {"a": 3.684, "b": 14.891, "c": 3.666}, "sites": [["Zr", "4c", 0, 0.106, 0.25], ["Si", "4c", 0, 0.4484, 0.25], ["Si", "4c", 0, 0.7498, 0.25]], "relaxed_in": "r²SCAN", "starting_structure": "a measured one from the Crystallography Open Database"}, "ground_state": {"method": "r²SCAN", "program": "dft", "energy_above_hull_meV_per_atom": 0, "magnetic_order": "none"}, "notes_on_the_results": {"notes": ["Relaxing moves the nearest atoms: 10 Si by 0.12 Å inwards on average.", "A learned potential (PET-OMat) gave DFT its first guess, and found no other low minimum by pushing the atoms around this vacancy."]}, "run_times": {"this_property": ["The learned potential PET-OMat, relaxations of a supercell with a vacancy (53 atoms, 1 defect position): 29 s on 16 vCPUs (AMD EPYC).", "r²SCAN relaxation in a fixed cell, 2 runs (16 k-points, 5 steps): 74 s (54 atoms) and 2.5 min (53 atoms) on 16 vCPUs (AMD EPYC).", "r²SCAN single point, 4 runs (53 atoms): from 15 s (16 k-points) to 91 s (16 k-points, spin-polarised) on 16 vCPUs, summing to 3.8 min.", "r²SCAN single point, 2 runs (6 atoms): 3 s (144 k-points) and 14 s (1,728 k-points) on 4 vCPUs (AMD EPYC).", "Together these used 2.2 vCPU-hours.", "Its runs, timed or not, include those on the perfect crystal, but not any shared ones behind its element's energy."]}}